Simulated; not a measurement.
{"formula": "Cd4BeTe5", "space_group": "I-4", "property": "band gap under pressure", "method": {"name": "r²SCAN+rVV10, from cells of slightly less and more volume with the shape and atoms relaxed, at 0 K", "program": "dft", "known_error": "In our tests of r²SCAN on nine mostly stiff crystals without moments, the gap's dE/d ln V was on average 1.0 eV from the measured one and its dE/dP 7 meV per GPa, though a soft crystal's error per GPa can be many times that."}, "notes": ["The slopes leave out spin–orbit coupling, which can change them.", "The remaining notes are on the crystal's structure and ground state.", "The gap in r²SCAN+rVV10 is typically 20 to 30% too narrow, by our tests.", "With spin–orbit coupling a gap in r²SCAN+rVV10 is usually too narrow, so it needn't be nearer the real one than the gap without."], "values": {"gap_slope_with_pressure_meV_per_GPa": 79.7, "gap_slope_with_log_volume_eV": -3.65, "least_direct_gap_slope_with_log_volume_eV": -3.65, "hydrostatic_bulk_modulus_GPa": 45.7}, "structure": {"cell": {"a": 9.977, "c": 6.362}, "sites": [["Cd", "8g", 0.1027, 0.2914, 0.4993], ["Be", "2a", 0, 0, 0], ["Te", "2c", 0, 0.5, 0.25], ["Te", "8g", 0.0872, 0.817, 0.7801]], "relaxed_in": "r²SCAN+rVV10", "starting_structure": "a calculated one, made by putting other elements into a structure from the Materials Project or the Crystallography Open Database and relaxing it with the learned potential PET-OMat"}, "ground_state": {"method": "r²SCAN+rVV10", "program": "dft", "energy_above_hull_meV_per_atom": 11, "band_gap_eV": 1.59, "band_gap_with_spin_orbit_eV": 1.33, "magnetic_order": "none"}, "notes_on_the_results": {"notes": ["With 2% less and more volume (steps of 0.02 in ln V), and the shape and atoms relaxed, the pressure changes by +0.95 and −0.87 GPa, which is a bulk modulus of 45.7 GPa. Each 1% of volume changes a by 0.35% and c by 0.30%.", "The r²SCAN+rVV10 gap changes by +73 meV when squeezed and by −73 meV when stretched, so dE/d ln V is −3.65 eV and dE/dP is 79.7 meV per GPa.", "The gap stays direct, so the least direct gap has nearly the same slope."]}, "run_times": {"this_property": ["r²SCAN+rVV10 relaxation in a fixed cell, 5 runs (10 atoms, 160 k-points): from 12 s (2 steps) to 21 s (3 steps) on 16 vCPUs (AMD EPYC), summing to 83 s.", "r²SCAN+rVV10 single point with band energies, 3 runs (10 atoms, 32 k-points, bands at 38 k-points): 27 to 28 s each on 4 vCPUs (AMD EPYC), summing to 82 s.", "Together these used 28 vCPU-minutes."]}}